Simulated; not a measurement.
{"formula": "CdO2", "space_group": "Pa-3", "property": "Seebeck coefficient against doping and temperature", "of": {"carriers": "holes"}, "method": {"name": "Boltzmann equation at a constant relaxation time, on r²SCAN's bands with spin–orbit coupling", "program": "The DFT code and BoltzTraP2 26.3.1", "known_error": "In our only tests with gaps over 1 eV in r²SCAN, on three oxides and TiCoSb, whose gaps reach 2.2 eV, it fell short of all 14 measured coefficients, typically by a third."}, "notes": ["Each mass is that of one parabolic band with as many holes and the same conductivity or Seebeck coefficient.", "While one sign of carrier conducts, the coefficient depends on how the relaxation time changes with energy, and not on its length. The second set of values has scattering in proportion to the density of states, which in doped crystals missed measurements by more, nearly always falling short, and sometimes had the wrong sign.", "Doping only moves the Fermi level in the static crystal's bands, which is crude at 10²¹ per cm³. Phonon drag and polarons are left out, and whether the crystal can be so doped or so heated isn't calculated.", "The remaining notes are on the crystal's structure and ground state.", "The gap of an oxide of Zn, Cd, In or tetravalent Sn in r²SCAN is often half the real one."], "structure": {"cell": {"a": 5.314}, "sites": [["Cd", "4a", 0, 0, 0], ["O", "8c", 0.4193, 0.4193, 0.4193]], "relaxed_in": "r²SCAN", "starting_structure": "a calculated one from the Materials Project"}, "values": {"net_doping_per_cm3": [1e+18, 1e+19, 1e+20, 1e+21], "seebeck_coefficient_microvolt_per_K": {"300 K": [619, 421, 232, 91], "600 K": [734, 536, 341, 172], "900 K": [804, 606, 409, 225]}, "seebeck_coefficient_with_scattering_by_density_of_states_microvolt_per_K": {"300 K": [562, 365, 178, 36], "600 K": [656, 458, 263, 93], "900 K": [720, 522, 326, 149]}, "conductivity_over_relaxation_time_1e18_per_ohm_m_s": {"300 K": [0.023, 0.23, 2.3, 22], "600 K": [0.022, 0.22, 2.1, 21], "900 K": [0.02, 0.2, 2.0, 20]}, "undoped_seebeck_coefficient_microvolt_per_K": {"900 K": 252}, "undoped_seebeck_coefficient_with_scattering_by_density_of_states_microvolt_per_K": {"900 K": 64}, "undoped_conductivity_over_relaxation_time_1e18_per_ohm_m_s": {"900 K": 0.00017}, "undoped_carriers_of_each_sign_per_cm3": {"900 K": 5100000000000000.0}, "fermi_level_below_the_valence_band_top_eV": {"300 K": [-0.12, -0.06, 0.01, 0.13], "600 K": [-0.3, -0.18, -0.06, 0.1], "900 K": [-0.51, -0.33, -0.15, 0.05]}, "conductivity_mass_in_electron_masses": {"300 K": [1.2, 1.2, 1.2, 1.3], "600 K": [1.3, 1.3, 1.3, 1.4], "900 K": [1.4, 1.4, 1.4, 1.4]}, "seebeck_mass_in_electron_masses": {"300 K": [2.6, 2.6, 2.7, 3.2], "600 K": [3.2, 3.2, 3.3, 3.7], "900 K": [3.7, 3.7, 3.7, 4.0]}, "highest_power_factor_over_relaxation_time_1e10_W_per_m_K2_s": {"300 K": 18, "600 K": 60, "900 K": 99}, "doping_at_that_power_factor_per_cm3": {"300 K": 1e+21, "600 K": 1e+21, "900 K": 1e+21}, "seebeck_coefficient_at_that_power_factor_microvolt_per_K": {"300 K": 91, "600 K": 172, "900 K": 225}, "with_a_coefficient_of_at_least_100_microvolt_per_K": {"highest_power_factor_over_relaxation_time_1e10_W_per_m_K2_s": {"300 K": 17}, "doping_at_that_power_factor_per_cm3": {"300 K": 8e+20}, "seebeck_coefficient_at_that_power_factor_microvolt_per_K": {"300 K": 102}}, "gap_of_these_bands_eV": 1.9}, "ground_state": {"method": "r²SCAN", "program": "dft", "energy_above_hull_meV_per_atom": 177, "magnetic_order": "none"}, "notes_on_the_results": {"notes": ["The bands have a gap of 1.90 eV, against a gap of 1.90 eV without spin–orbit coupling.", "Within 0.3 eV of their top, the valence bands have maxima at Γ (one valley, shared by 2 bands), at Γ (one valley, 0.16 eV lower), at X (3 valleys, 0.18 eV lower) and at Γ (one valley, shared by 2 bands, 0.21 eV lower). Valleys with a barrier of under 15 meV between them count as one. Where two bands cross, the interpolation can make the crossing look like a valley.", "The sums count the calculated bands' states within 1.2 eV of the band edges, with BoltzTraP2's limit on the Fermi function's argument (fd._FD_XMAX) set to 60. For the second set, our script finds the mean squared velocity at each energy in bins of 0.005 meV, on up to eight randomly shifted k-meshes.", "BoltzTraP2 interpolated the bands from 82 k-points that symmetry leaves distinct, and misses further points near the edges by about 2 meV. As a check, the sums were repeated with those further points in the interpolation, with other random shifts. That changes the given tables of Seebeck coefficients and conductivities by 8% or less, with a coefficient's size taken as at least 86 μV/K and at most 500.", "The undoped values hang on the gap, and the coefficient above all on the assumption that electrons and holes have the same relaxation time. At 900 K they hold only for a perfect crystal, since a real one's defects can outnumber so few carriers. At 300 and 600 K so few carriers cross the gap that they aren't given.", "The highest power factor is sought among the dopings of 10¹⁷ to 10²¹ per cm³ that give the coefficient the carriers' own sign, and leave the Fermi level within 0.5 eV of the gap. At 300, 600 and 900 K it is still rising at one of those limits. At 300 K its coefficient is under 100 μV/K in size, so the carriers' own conduction of heat would leave a poor thermoelectric."]}, "run_times": {"this_property": ["r²SCAN+SOC single point with band energies, 3 runs (12 atoms, 54 k-points): from 6 s (bands at 19 k-points) to 19 s (bands at 65 k-points) on 16 vCPUs (Intel Xeon), summing to 33 s.", "BoltzTraP2, band interpolation and Boltzmann transport, 2 runs (12 atoms, 7 bands): 12 s (106 irreducible k-points) and 20 s (82 irreducible k-points) on 4 vCPUs (AMD EPYC).", "BoltzTraP2, band interpolation and search for valleys (12 atoms, 7 bands, 82 irreducible k-points): 2 s on 4 vCPUs (AMD EPYC).", "Together these used 11 vCPU-minutes."]}}